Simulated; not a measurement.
{"title": "The binding of Mg–O pairs in Mo", "host": {"structure": "body-centred cubic", "space_group": "Im-3m (229)", "sites_in_the_supercell": 108, "its_shortest_side_Å": 13.4}, "method": "Plane-wave PAW DFT in VASP 6.6.1, at 0 K and with no zero-point energy, in one periodic supercell of the ideal crystal. The learned potential PET-MAD proposed starts, and r²SCAN relaxed them. PBEsol and RPBE are single points on those structures, scaled to each one's own volume, and might themselves prefer others. All three share r²SCAN's corrections for a denser k-mesh and for elastic images. Relaxations were at a fixed lattice, at 420 eV on a 2×2×2 Γ-centred mesh. The pairs' began shaken, and any symmetry that they nearly ended with was then made exact. The guests' values are from final single points at 500 eV, on a 3×3×3 Γ-centred mesh, with Gaussian smearing of 0.2 eV extrapolated to none. The denser mesh is 5×5×5 Γ-centred, with r²SCAN's density held, so VASP warns of its stress and forces, which aren't used. The potential relaxed 37 placings of the pair, and r²SCAN 3 of those: the nearest few, and the potential's lowest. So a lower form, or a bound one further apart, can have been missed. Sites are compared without the correction for images, with a replaced atom going to the bulk. No run with a guest had spin.", "definitions": "A binding energy is the total energy of the two lone guests' cells, less that of the pair's cell and the perfect one, so it's positive where they attract. It's corrected for each cell's elastic energy with its periodic images, by point dipoles in an anisotropic continuum, from r²SCAN's stresses and stiffness in all three methods. Each guest is on the site that r²SCAN found lowest for it alone, of those listed as tried, and may shift in a pair. Only the lowest place of each sort is given, and another, such as a second kind of void, can lie within 0.03 eV. The host lacks only the atoms that the guests replace. No further vacancy, antisite or third guest takes part, and nothing precipitates, though any of those may lie far lower. Spins are collinear, with no spin–orbit coupling. A relaxation volume is that by which the free crystal would swell, and a moment is that in the atom's own sphere. A guest's neighbours are the host's atoms up to 0.35 Å beyond its nearest. A lone guest's offset of under 0.1 Å from its site may only be left from a shaken start.", "lab_check": "Pairs of a substitutional and an interstitial guest missed our mark against measurements. For O with Ti, V and Ta in Nb, r²SCAN binds too weakly by 0.19, 0.14 and 0.24 eV (27, 25 and 80%), so its mean error is 37% of their mean binding, where the mark was 30%. The signs and the order are right. Those measurements (Lauf and Altstetter, Acta Metall. 27, 1979) rest on a model of trapping in alloys of a few per cent. No other host, and no interstitial but O, was checked.", "known_errors": "The cell's size is probably the largest error. Going from 108 to 256 atoms moved r²SCAN's binding energy of the closest pair by 0.004 eV (2%) for Al–Al in Cu and 0.005 (10%) for Cu–Cu in Al, but by 0.08 (48%) for Ti–O in Al, whose greatest fell by 0.06 (60%). So one of under about 0.1 eV may be the cell's, even where the methods agree. Relaxing at the coarser settings can leave 0.02 eV, which is 20% of a weak binding of 0.1 eV. In five cases, denser meshes moved r²SCAN's by up to 0.024 eV (at most 14% of a case's largest), and the other two methods', with the shared correction, by up to 0.04 (at most 42%). In two, a higher cutoff with harder datasets moved them by up to 0.008 eV (5%). Those tests moved a lone guest's relaxation volume by up to 1.3 Å³ (20%). A harder search with the same potential, from another seed, found no lower pair in 6 of 6 cases. All these tests were in Al or Cu, but for one of the self-consistent mesh in Mo. Halving the smearing moves a binding energy by 0.005 eV on average (5% of a weak one), and by up to 0.025. No second code has repeated these values.", "host's_volume_per_atom_Å³": {"r²SCAN": 15.7, "PBEsol": 15.36, "RPBE": 16.04}, "lone_guests_in_r²SCAN": {"Mg": {"site": "in place of Mo", "neighbours_Å": "8 Mo at 2.78, 6 Mo at 3.13", "off_its_site_Å": 0.0, "Bader_charge": 1.51, "relaxation_volume_Å³": 0.9, "principal_elastic_dipoles_eV": [1.6, 1.6, 1.6]}, "O": {"site": "between the sites", "other_sites_tried_eV_above_it": {"off-centre in a vacancy of Mo": 0.35}, "neighbours_Å": "2 Mo at 1.94, 2 Mo at 2.22, 2 Mo at 2.28", "Bader_charge": -1.28, "relaxation_volume_Å³": 8.8, "principal_elastic_dipoles_eV": [8.1, 8.1, 28.9]}}, "pairs": [{"distance_Å": 1.84, "binding_energy_eV": {"r²SCAN": 1.295, "PBEsol": 1.186, "RPBE": 1.123}, "of_which_the_corrections_eV": {"for_images": -0.015, "to_the_densest_mesh": -0.028}, "r²SCAN": {"shared_neighbours": 4, "change_in_relaxation_volume_Å³": -2.6, "host's_largest_move_Å": 0.28, "Mg": {"neighbours_Å": "4 Mo at 2.64, 1 Mo at 2.83, 4 Mo at 2.95", "off_its_site_Å": 0.36, "Bader_charge": 1.52}, "O": {"neighbours_Å": "1 Mo at 1.95, 4 Mo at 2.25", "Bader_charge": -1.33}}}, {"distance_Å": 2.2, "binding_energy_eV": {"r²SCAN": 0.769, "PBEsol": 0.759, "RPBE": 0.739}, "of_which_the_corrections_eV": {"for_images": 0.003, "to_the_densest_mesh": -0.006}, "r²SCAN": {"shared_neighbours": 4, "change_in_relaxation_volume_Å³": -0.2, "host's_largest_move_Å": 0.37, "Mg": {"neighbours_Å": "4 Mo at 2.80, 2 Mo at 2.81, 2 Mo at 2.95, 2 Mo at 3.13", "off_its_site_Å": 0.04, "Bader_charge": 1.53}, "O": {"neighbours_Å": "2 Mo at 1.94, 1 Mo at 2.21, 2 Mo at 2.25", "Bader_charge": -1.32}}}], "greatest_binding_energy_of_these_eV": {"r²SCAN": 1.295, "PBEsol": 1.186, "RPBE": 1.123}, "the_methods'_agreement": {"the_closest_form": "attracts in r²SCAN, PBEsol and RPBE", "each_method's_lowest_form": "attracts in r²SCAN, PBEsol and RPBE", "methods_that_prefer_another_form_than_r²SCAN's_by_over_0.02_eV": "none"}, "pairing_constant": {"about": "The number of pairs over the product of the lone guests' numbers, all three counted per host atom, in a dilute solution at equilibrium. It's summed over the listed forms that bind, each by its number of orientations, and has no vibrational or magnetic entropy, so it's good only to an order of magnitude at best. It's less sure where a lone guest rattles on its site, as F does in Cu, whose 24 orientations could as well count as one. The guests may not move fast enough to reach it.", "log10_at_100_°C": {"r²SCAN": 17.8, "PBEsol": 16.3, "RPBE": 15.5}, "log10_at_400_°C": {"r²SCAN": 10.0, "PBEsol": 9.2, "RPBE": 8.7}}, "atoms_near_r²SCAN's_lowest_pair_Å": "Mg 0.00 0.00 0.00; O 0.00 -1.84 0.00; Mo 0.00 -3.79 0.00; Mo -1.59 -1.92 1.59; Mo 1.59 -1.92 -1.59; Mo 1.59 -1.92 1.59; Mo -1.59 -1.92 -1.59; Mo 1.63 1.29 1.63; Mo -1.63 1.29 1.63; Mo -1.63 1.29 -1.63; Mo 1.63 1.29 -1.63; Mo 0.00 2.83 0.00; Mo 3.16 -0.32 0.00; Mo -3.16 -0.32 0.00; Mo 0.00 -0.32 3.16; Mo 0.00 -0.32 -3.16", "doubts": ["Some of these results are doubtful; see the notes after them."], "notes_on_the_results": {"doubts": ["r²SCAN's binding energy is still +0.77 eV in the farthest form, so further shells, and the guests' periodic images, may matter too."]}, "run_times": ["a reference's energy against its size, by r²SCAN in VASP (1 atoms): 62 s on 32 vCPUs (AMD EPYC).", "a reference's energy against its size, by PBEsol in VASP (1 atoms): 46 s on 32 vCPUs (AMD EPYC).", "a reference's energy against its size, by RPBE in VASP (1 atoms): 48 s on 32 vCPUs (AMD EPYC).", "a relaxation by r²SCAN at the quick settings, in VASP, 10 runs (108 to 109 atoms): 2,053 to 19,313 s each on 32 vCPUs (AMD EPYC, Intel Xeon).", "the strained host, for its stiffness, by r²SCAN in VASP, 6 runs (1 atoms): 311 to 1,766 s each on 32 vCPUs (AMD EPYC).", "tests of the perfect cell for a distortion and a moment, by r²SCAN in VASP (108 atoms): 12,443 s on 32 vCPUs (AMD EPYC).", "a single point by r²SCAN at the final settings, and on a denser mesh with its density held, in VASP, 7 runs (108 to 109 atoms): 3,865 to 10,790 s each on 32 vCPUs (AMD EPYC, Intel Xeon).", "a search with the learned potential PET-MAD, 6 runs: 28 to 140 s each on 8 vCPUs (AMD EPYC, Intel Xeon).", "a single point by PBEsol at the final settings, in VASP, 5 runs (108 to 109 atoms): 833 to 1,696 s each on 32 vCPUs (AMD EPYC, Intel Xeon).", "a single point by RPBE at the final settings, in VASP, 5 runs (108 to 109 atoms): 672 to 2,585 s each on 32 vCPUs (AMD EPYC, Intel Xeon)."]}